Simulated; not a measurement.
{"formula": "BaVP", "space_group": "P4/nmm", "property": "Bader charges", "method": {"name": "r²SCAN+rVV10, with Bader's analysis of the density", "program": "our DFT code", "known_error": "In our tests on over 100 crystals, our DFT code's and VASP's mean charges of an element differed by 0.01 e in the median, and by about 0.3 e at most, in perchlorates, where our DFT code's match a calculation with all the electrons."}, "notes": ["A Bader charge is not an oxidation state: in a salt it's usually smaller, and in an alloy it also counts how the atoms share the space.", "Our own script averages the atoms' charges, and gives any maximum of the density on a bond between two like atoms of a non-metal or metalloid to those atoms.", "Electrons between the atoms, as in an electride, count as an atom's unless the density has a maximum there."], "caution": "The crystal's structure or ground state is in some doubt; see the notes after the results.", "structure": {"origin_choice": 2, "cell": {"a": 3.879, "c": 10.648}, "sites": [["Ba", "2c", 0.25, 0.25, 0.2958], ["V", "2a", 0.75, 0.25, 0], ["P", "2c", 0.25, 0.25, 0.8608]], "relaxed_in": "r²SCAN+rVV10", "starting_structure": "a calculated one from the Alexandria database"}, "values": {"mean_charges_e": {"Ba": 0.89, "V": 0.92, "P": -1.81}, "mean_basin_volumes_Å3": {"Ba": 40.3, "V": 12.1, "P": 27.7}}, "ground_state": {"method": "r²SCAN+rVV10", "program": "our DFT code", "energy_above_hull_meV_per_atom": 92, "magnetic_order": "antiferromagnetic"}, "notes_on_the_results": {"notes": ["The remaining notes are on the crystal's structure and ground state.", "Only some starts reach its moments, and DFT often gives such a metal moments that the real one lacks, so this one's may not be real."]}, "run_times": {"this_property": ["Our DFT code, r²SCAN+rVV10 single point with Bader charges (6 atoms, 648 k-points, spin-polarised): 12 s on 16 vCPUs (AMD EPYC)."]}}